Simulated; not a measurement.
{"formula": "LaNi2Ga9", "space_group": "P6/mmm", "property": "relaxed structure and formation energy", "method": {"name": "r²SCAN", "program": "dft", "known_error": "On alloys and other crystals with few anions or none in our tests, it missed measured formation enthalpies by 0.05 eV per atom and volumes by 1.5% on average. Its competing phases and elements may have used any of our builds. Put on one zero, their energies agreed within 0.13 meV per atom in nine of ten, but about one magnetic run in fifty ended in another state."}, "notes": ["A learned potential took the relaxation's first steps, and DFT finished it. No distortion of lower symmetry was looked for, except any that an order of spins or orbitals brings, so the crystal may be unstable against one.", "The hull is built from a list of measured and predicted phases of these elements, in the same method. Most of those were relaxed by a learned potential and then loosely by DFT, which in a few left the potential's cell as it was.", "In our tests the cohesive energies of 22 transition metals missed by 0.4 eV per atom on average, and a compound carries its elements' errors in proportion.", "The states at the Fermi level are averaged over about 0.1 eV.", "A label such as Ga1 counts that element's sites, in the structure's order.", "The formation energy is relative to double hcp La, ferromagnetic fcc Ni and α-Ga.", "Our list of phases has no other structure of this formula, so none was compared."], "caution": "Some of these results are doubtful; see the notes after them.", "values": {"formation_energy_eV_per_atom": -0.305, "energy_above_hull_meV_per_atom": 134, "cohesive_energy_eV_per_atom": 3.54, "band_gap_eV": 0.0, "states_at_fermi_level_per_eV_per_atom": 0.53, "unenhanced_sommerfeld_coefficient_mJ_per_K2_per_mol_of_atoms": 1.25, "density_g_per_cm3": 7.09, "volume_Å3_per_atom": 17.26, "magnetic_order": "none", "dimensions_of_bonding": 3, "is_polar": false, "nearest_neighbours_Å": {"Ni–Ga": 2.28, "La–Ga": 3.42}, "neighbours": {"La": "12 Ga at 3.42 Å and 2 La at 3.85 Å", "Ni": "9 Ga (3 at 2.28 and 6 at 2.59 Å) [tricapped trigonal prism]", "Ga1": "2 Ni at 2.28 Å (180° apart) and 8 Ga at 2.82 Å", "Ga2": "2 Ni at 2.59 Å, 8 Ga (6 at 2.82 and 2 at 2.99 Å) and 2 La at 3.42 Å"}, "shortest_distances_of_other_pairs_Å": {"Ni–Ni": 3.85}, "lowest_mixture_of_other_formulas": [{"formula": "LaNiGa6", "space_group": "P4/mmm", "share_of_atoms": 0.667, "formation_energy_eV_per_atom": -0.518, "structure_is_by_analogy": true}, {"formula": "Ni3Ga7", "space_group": "R-3m", "share_of_atoms": 0.278, "formation_energy_eV_per_atom": -0.337, "structure_is_from": "our own calculations"}, {"formula": "Ga", "share_of_atoms": 0.056}], "energy_above_that_mixture_meV_per_atom": 134}, "structure": {"cell": {"a": 7.885, "c": 3.846}, "sites": [["La", "1a", 0, 0, 0], ["Ni", "2c", "1/3", "2/3", 0], ["Ga", "3f", 0.5, 0, 0], ["Ga", "6m", 0.2068, 0.4136, 0.5]], "relaxed_in": "r²SCAN", "before_relaxation": {"source": "a calculated one from the Alexandria database", "space_group": "P6/mmm", "cell": {"a": 7.999, "c": 3.877}, "sites": [["La", "1a", 0, 0, 0], ["Ni", "2c", "1/3", "2/3", 0], ["Ga", "3f", 0.5, 0, 0], ["Ga", "6m", 0.2055, 0.411, 0.5]]}}, "notes_on_the_results": {"notes": ["In a separate calculation of its elastic constants at 0 K, a strain lowered the structure's energy, so it came out mechanically unstable. These values are for it undistorted.", "No lower state came from starting with parallel or opposed spins. The first, coarse run had moments, which died in the relaxation."]}, "run_times": {"relaxation_and_ground_state": ["The learned potential PET-OMat, first guess at the structure, which DFT may not use (12 atoms): 10 s on 4 vCPUs (AMD EPYC).", "r²SCAN single point, 9 runs (12 atoms): from 9 s (225 k-points, light settings) to 33 s (225 k-points, spin-polarised, light settings) on 4 vCPUs (Intel Xeon), summing to 2.9 min.", "r²SCAN single point, 3 runs (24 atoms, spin-polarised, light settings): from 7 s (5×5×5 k-mesh) to 16 s (162 k-points) on 16 vCPUs (Intel Xeon), summing to 33 s.", "r²SCAN relaxation, 2 runs (12 atoms, 250 k-points, spin-polarised, 6 steps): 13 to 14 s each on 16 vCPUs.", "r²SCAN single point with band energies (12 atoms, 250 k-points, bands at 128 k-points): 11 s on 16 vCPUs (Intel Xeon).", "Together these used 31 vCPU-minutes."]}}